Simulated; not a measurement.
{"material": "Hf0.5Zr0.5O2 with Gd on 12.5% of the cation sites and Nb on 12.5% of the cation sites, stress-free", "series": ["Hf0.5Zr0.5O2 with 4 X on cation sites and 4 Nb on cation sites, in a cell of 32 formula units, stress-free: the element X changes", "Hf0.5Zr0.5O2 with n Gd on cation sites and n Nb on cation sites, in a cell of 32 formula units, stress-free: the number n changes", "Fluorite oxides with 4 Gd on cation sites and 4 Nb on cation sites, in a cell of 32 formula units, stress-free: the host changes"], "method": "Plane-wave PAW DFT in our DFT code, with static nuclei, in a neutral periodic cell of 32 formula units, Hf12Zr12Gd4Nb4O64. Structures were searched with the learned potential PET-MAD, which also proposed the steps, and relaxed on r²SCAN+rVV10's forces at the k-point (¼, ¼, ¼). Values in r²SCAN, PBEsol and LDA are each relaxed again in that functional, on its own lattice, and HSE06's are single points on the r²SCAN+rVV10 structures. Energies, gaps and charges are taken on four k-points that include Γ, after a search for lower electronic states, which also tries spin in the main method, and in the others if the gap is narrow. A gap is between the last filled and the first empty level there, a defect's included. The smooth cutoff is centred at 570 eV, or 510 eV in HSE06. The cell's edges are free and its angles held, but for the monoclinic phase's own. The polar phase's long axis is a, its polar and spacer layers alternate along b, and its polar axis is c. Space groups are those of the pure oxides. Each phase was tested for a plateau by relaxing its atoms further, towards 0.001 eV/Å, and then its cell if they moved, and any fall of over 0.5 meV per formula unit was kept. The cations are in one fixed quasi-random arrangement. The 4f shell of Gd is held in the core. Coordinations are Hoppe's effective ones, with their weighted bond lengths. The search for the tetragonal phase leans against forms in which Hf and Zr lose their eighth bond, and of two searches for a sevenfold phase, one that keeps it whole is preferred to one that half collapses. Two cells' levels are lined up by the mean electrostatic potential at their O atoms. There is no vibrational, surface or interface energy.", "known_errors": ["The checks against measurements give mean differences, for r²SCAN+rVV10 unless another method is named. Our marks were set beforehand. A value's is in brackets, and changes between compositions or stresses have to be within 50% of their size, with 80% going the right way.", "The polar phase's lattice constants, against measured ones of HfO2 with Ce, Y or Zr and of ZrO2: 0.6% off on 16 values (mark 1%). This met our marks.", "The HSE06 gap, against a film of Hf0.5Zr0.5O2: 6% too high on 1 value (mark 10%). This met our marks.", "The tetragonal phase's energy over the monoclinic's at 0 K, against the heats of that change in hot HfO2 and ZrO2: 28% too high on 2 values (mark 30%); the change is 98% off. This missed our marks.", "Whether the dopants with which one lab found a high remanent polarisation (Y, La, Sr, Ba, Nd, Sm and Er) favour polar over monoclinic HfO2, at 6.25%, more than those with a low one (Al, Ga, In, Mg, Co and Ni): 42 of 42 pairs go the right way. This met our marks. The order within either group wasn't tested.", "Which way HfO2's phases move with more Y, Sr, Ba, Mg or Ce, against experiment: 5 of 6 go the right way. This met our marks. The wrong one is Mg's.", "Other dopants weren't checked, nor the effects of vacancies or strain.", "VASP's r²SCAN+rVV10 differs by 6% on 23 energies (of 36 meV per formula unit on average).", "In undoped crystals, on 33 energies (of 47 meV per formula unit on average), the differences from the RPA are 6% for r²SCAN+rVV10, 33% for r²SCAN, 13% for PBEsol, 35% for LDA and 50% for HSE06.", "A doped cell's stress-free phases are searched twice, the second time harder. So a lower form may remain.", "Another quasi-random arrangement of the dopants changed 84 energies between phases by 24% on average, and 28 meV per formula unit at most."], "energy_over_the_polar_phase_meV_per_formula_unit": {"monoclinic (P2₁/c)": {"r²SCAN+rVV10": -14.2, "r²SCAN": -29.0, "PBEsol": -33.1, "LDA": -21.5, "HSE06": -37.0, "methods_agree_on_the_sign": "yes"}, "antipolar orthorhombic (Pbca)": {"r²SCAN+rVV10": -11.7, "r²SCAN": -6.3, "PBEsol": -9.0, "LDA": -11.9, "HSE06": -3.1, "methods_agree_on_the_sign": "yes"}, "tetragonal (P4₂/nmc)": {"r²SCAN+rVV10": -16.7, "r²SCAN": -15.7, "PBEsol": -13.1, "LDA": -18.6, "HSE06": -20.0, "methods_agree_on_the_sign": "yes"}}, "lowest_of_these": {"r²SCAN+rVV10": "tetragonal", "r²SCAN": "monoclinic", "PBEsol": "monoclinic", "LDA": "monoclinic", "HSE06": "monoclinic"}, "r²SCAN+rVV10_over_the_polar_phase_in_two_other_quasi_random_arrangements_searched_once_meV_per_formula_unit": [{"monoclinic": -32.1, "antipolar": -12.9, "tetragonal": 4.0}, {"monoclinic": -24.5, "antipolar": -11.2, "tetragonal": 1.8}], "changes": {"from": "Hf0.5Zr0.5O2, stress-free", "the monoclinic (P2₁/c) phase's energy over the polar phase's, in meV per formula unit": {"r²SCAN+rVV10": 24.7, "r²SCAN": 26.7, "PBEsol": 23.3, "LDA": 22.7, "HSE06": 28.6, "methods_agree_on_the_sign": "yes"}, "the antipolar orthorhombic (Pbca) phase's energy over the polar phase's, in meV per formula unit": {"r²SCAN+rVV10": 5.1, "r²SCAN": 6.7, "PBEsol": 5.0, "LDA": 4.0, "HSE06": 7.4, "methods_agree_on_the_sign": "yes"}, "the tetragonal (P4₂/nmc) phase's energy over the polar phase's, in meV per formula unit": {"r²SCAN+rVV10": -70.6, "r²SCAN": -72.1, "PBEsol": -63.6, "LDA": -57.8, "HSE06": -74.2, "methods_agree_on_the_sign": "yes"}, "the polar phase's gap, in eV": {"r²SCAN+rVV10": -1.11, "r²SCAN": -1.09, "PBEsol": -0.98, "LDA": -1.0, "HSE06": -1.17, "methods_agree_on_the_sign": "yes"}, "the polar phase's last filled and first empty levels, in eV": {"HSE06": [0.07, -1.1]}}, "phases": {"polar orthorhombic (Pca2₁)": {"search": "PET-MAD relaxed 51 starts, of which 51 kept this phase, and r²SCAN+rVV10 refined 2.", "r²SCAN+rVV10": {"a_b_c_A": [5.277, 5.072, 5.097], "volume_per_cation_site_A3": 34.1, "by_element": {"Gd": {"coordination": 6.7, "bond_A": 2.286, "bader_charge_e": 2.2}, "Hf": {"coordination": 6.7, "bond_A": 2.134, "bader_charge_e": 2.73}, "Zr": {"coordination": 6.7, "bond_A": 2.146, "bader_charge_e": 2.69}, "Nb": {"coordination": 6.2, "bond_A": 2.033, "bader_charge_e": 2.87}, "O": {"coordination": 3.3, "bond_A": 2.132, "bader_charge_e": -1.33}}, "mean_anion_shifts_from_fluorite_A": {"tetragonal_along_a": 0.359, "polar_along_c": 0.285, "antipolar_along_c": 0.275}, "rms_shift_from_the_pure_phase_A": 0.11}, "r²SCAN": {"a_b_c_A": [5.299, 5.085, 5.113]}, "PBEsol": {"a_b_c_A": [5.266, 5.065, 5.088]}, "LDA": {"a_b_c_A": [5.216, 5.026, 5.045]}, "gap_eV": {"r²SCAN+rVV10": 3.47, "r²SCAN": 3.49, "PBEsol": 3.05, "LDA": 3.05, "HSE06": 4.55}}, "monoclinic (P2₁/c)": {"search": "PET-MAD relaxed 51 starts, of which 51 kept this phase, and r²SCAN+rVV10 refined 2.", "r²SCAN+rVV10": {"a_b_c_A": [5.279, 5.127, 5.247], "angles_deg": [90.0, 90.0, 98.9], "volume_per_cation_site_A3": 35.07, "by_element": {"Gd": {"coordination": 6.7, "bond_A": 2.275, "bader_charge_e": 2.19}, "Hf": {"coordination": 6.7, "bond_A": 2.132, "bader_charge_e": 2.72}, "Zr": {"coordination": 6.7, "bond_A": 2.142, "bader_charge_e": 2.68}, "Nb": {"coordination": 6.3, "bond_A": 2.042, "bader_charge_e": 2.87}, "O": {"coordination": 3.3, "bond_A": 2.133, "bader_charge_e": -1.33}}}, "r²SCAN": {"a_b_c_A": [5.337, 5.158, 5.238], "angles_deg": [90.0, 90.0, 99.3]}, "PBEsol": {"a_b_c_A": [5.3, 5.134, 5.227], "angles_deg": [90.0, 90.0, 99.5]}, "LDA": {"a_b_c_A": [5.232, 5.085, 5.196], "angles_deg": [90.0, 90.0, 99.3]}, "gap_eV": {"r²SCAN+rVV10": 3.32, "r²SCAN": 3.3, "PBEsol": 2.87, "LDA": 2.9, "HSE06": 4.39}, "last_filled_and_first_empty_levels'_shifts_from_the_polar_phase_eV": {"HSE06": [-0.02, -0.18]}}, "antipolar orthorhombic (Pbca)": {"search": "PET-MAD relaxed 51 starts, of which 51 kept this phase, and r²SCAN+rVV10 refined 2.", "r²SCAN+rVV10": {"a_b_c_A": [5.258, 5.04, 5.098], "volume_per_cation_site_A3": 33.78, "by_element": {"Gd": {"coordination": 6.8, "bond_A": 2.286, "bader_charge_e": 2.2}, "Hf": {"coordination": 6.8, "bond_A": 2.139, "bader_charge_e": 2.73}, "Zr": {"coordination": 6.8, "bond_A": 2.15, "bader_charge_e": 2.69}, "Nb": {"coordination": 6.5, "bond_A": 2.047, "bader_charge_e": 2.87}, "O": {"coordination": 3.3, "bond_A": 2.136, "bader_charge_e": -1.33}}}, "r²SCAN": {"a_b_c_A": [5.268, 5.054, 5.114]}, "PBEsol": {"a_b_c_A": [5.25, 5.033, 5.09]}, "LDA": {"a_b_c_A": [5.209, 4.994, 5.045]}, "gap_eV": {"r²SCAN+rVV10": 3.31, "r²SCAN": 3.32, "PBEsol": 2.91, "LDA": 2.91, "HSE06": 4.4}, "last_filled_and_first_empty_levels'_shifts_from_the_polar_phase_eV": {"HSE06": [-0.01, -0.17]}}, "tetragonal (P4₂/nmc)": {"search": "PET-MAD relaxed 51 starts, of which 51 kept this phase, and r²SCAN+rVV10 refined 2.", "r²SCAN+rVV10": {"a_b_c_A": [5.121, 5.2, 5.109], "volume_per_cation_site_A3": 34.01, "by_element": {"Gd": {"coordination": 7.8, "bond_A": 2.343, "bader_charge_e": 2.23}, "Hf": {"coordination": 6.7, "bond_A": 2.145, "bader_charge_e": 2.74}, "Zr": {"coordination": 6.6, "bond_A": 2.15, "bader_charge_e": 2.7}, "Nb": {"coordination": 4.3, "bond_A": 1.916, "bader_charge_e": 2.83}, "O": {"coordination": 3.1, "bond_A": 2.127, "bader_charge_e": -1.34}}, "rms_shift_from_the_pure_phase_A": 0.2, "share_of_Hf_and_Zr_with_eight_bonds_of_those_that_vacancies_allow": 0.96}, "r²SCAN": {"a_b_c_A": [5.132, 5.226, 5.121]}, "PBEsol": {"a_b_c_A": [5.113, 5.182, 5.1]}, "LDA": {"a_b_c_A": [5.072, 5.122, 5.059]}, "gap_eV": {"r²SCAN+rVV10": 3.72, "r²SCAN": 3.74, "PBEsol": 3.29, "LDA": 3.25, "HSE06": 4.82}, "last_filled_and_first_empty_levels'_shifts_from_the_polar_phase_eV": {"HSE06": [-0.09, 0.18]}}, "non-polar orthorhombic (Pbcn)": {"search": "PET-MAD relaxed 51 starts, of which 48 kept this phase, and r²SCAN+rVV10 refined 2.", "not_found": "In r²SCAN+rVV10 it relaxed to a structure nearer to the tetragonal phase. It ended 0.20 Å rms from the pure tetragonal phase, with 0 atoms over 0.7 Å from its sites, and 10% of the way to the polar phase. That end lies at -16.7 meV per formula unit from the polar phase."}}, "r²SCAN+rVV10_structure_of_the_polar_phase": {"cell_A": [[10.553, 0.0, 0.0], [0.0, 10.143, 0.0], [0.0, 0.0, 10.193]], "fractional_positions": {"Gd": "0.0103 0.0056 0.0037; 0.4892 0.2430 0.2523; 0.5146 0.5047 0.5015; 0.7598 0.7468 0.9958", "Hf": "0.0184 0.0068 0.5015; 0.9879 0.2412 0.7518; 0.0167 0.5061 0.5007; 0.9840 0.7404 0.2543; 0.2671 0.2368 0.5010; 0.2645 0.7424 0.5021; 0.4822 0.2410 0.7494; 0.5141 0.5082 0.9991; 0.4863 0.7412 0.2501; 0.7362 0.0125 0.7485; 0.7645 0.2449 0.9983; 0.7677 0.2369 0.4971", "Zr": "0.9890 0.2434 0.2550; 0.0123 0.5071 0.0008; 0.9834 0.7412 0.7462; 0.2367 0.0078 0.2485; 0.2348 0.0093 0.7497; 0.2635 0.2386 0.9971; 0.2328 0.5080 0.7554; 0.2660 0.7428 0.0014; 0.5177 0.0147 0.9977; 0.5146 0.0062 0.4968; 0.7374 0.0099 0.2499; 0.7668 0.7405 0.4982", "Nb": "0.2319 0.5101 0.2499; 0.4817 0.7445 0.7515; 0.7337 0.5112 0.2448; 0.7343 0.5060 0.7496", "O": "0.1368 0.1538 0.1330; 0.1181 0.1415 0.3783; 0.1327 0.1434 0.6256; 0.1233 0.1518 0.8705; 0.0662 0.4176 0.1895; 0.1860 0.4088 0.4217; 0.0663 0.4077 0.6777; 0.1813 0.4108 0.9331; 0.1402 0.6390 0.1306; 0.1140 0.6413 0.3773; 0.1374 0.6397 0.6243; 0.1131 0.6414 0.8772; 0.0788 0.9003 0.1921; 0.1850 0.9078 0.4371; 0.0691 0.9091 0.6780; 0.1966 0.9084 0.9262; 0.3764 0.1040 0.1198; 0.3645 0.0918 0.3805; 0.3839 0.1034 0.6269; 0.3707 0.1074 0.8723; 0.3078 0.3603 0.1803; 0.4312 0.3200 0.4492; 0.3165 0.3423 0.6828; 0.4319 0.3419 0.9334; 0.3855 0.6044 0.1277; 0.3534 0.6063 0.3700; 0.3875 0.6191 0.6373; 0.3632 0.6084 0.8785; 0.3256 0.8410 0.1761; 0.4358 0.8319 0.4309; 0.3202 0.8399 0.6824; 0.4414 0.8365 0.9192; 0.6397 0.1385 0.1189; 0.6269 0.1360 0.3812; 0.6334 0.1412 0.6265; 0.6145 0.1585 0.8747; 0.5784 0.4189 0.1714; 0.6916 0.4005 0.4077; 0.5759 0.4081 0.6983; 0.6887 0.4189 0.9279; 0.6321 0.6389 0.1324; 0.6249 0.6472 0.3705; 0.6450 0.6418 0.6358; 0.6024 0.6396 0.8669; 0.5729 0.9037 0.1735; 0.6824 0.9061 0.4307; 0.5634 0.8959 0.6800; 0.6803 0.9293 0.9194; 0.8784 0.1249 0.1328; 0.8713 0.1032 0.3789; 0.8865 0.1125 0.6250; 0.8585 0.1172 0.8688; 0.8176 0.3583 0.1783; 0.9358 0.3368 0.4367; 0.8141 0.3510 0.6811; 0.9371 0.3369 0.9335; 0.8845 0.6048 0.1300; 0.8645 0.5991 0.3721; 0.8834 0.6024 0.6211; 0.8635 0.5881 0.8640; 0.8318 0.8518 0.1849; 0.9366 0.8349 0.4342; 0.8167 0.8457 0.6762; 0.9388 0.8278 0.9150"}}, "run_times": ["one phase's search with PET-MAD, and its r²SCAN+rVV10 relaxations in our DFT code, 20 runs (96 atoms): 143 to 1,567 s each on 8 vCPUs (AMD EPYC, Intel Xeon).", "tighter r²SCAN+rVV10 relaxations of the phases in our DFT code, 12 runs (96 atoms): 69 to 291 s each on 8 vCPUs (AMD EPYC, Intel Xeon).", "r²SCAN+rVV10 single points in our DFT code, with a search for lower electronic states and Bader charges (96 atoms): 2,008 s on 8 vCPUs (AMD EPYC).", "the phases, bands and saddle relaxed again in r²SCAN, in our DFT code, with steps from PET-MAD (96 atoms): 2,005 s on 8 vCPUs (AMD EPYC).", "tighter r²SCAN relaxations of the phases in our DFT code (96 atoms): 284 s on 8 vCPUs (Intel Xeon).", "r²SCAN single points in our DFT code, with a search for lower electronic states (96 atoms): 710 s on 8 vCPUs (AMD EPYC).", "the phases, bands and saddle relaxed again in PBEsol, in our DFT code, with steps from PET-MAD (96 atoms): 3,861 s on 8 vCPUs (Intel Xeon).", "tighter PBEsol relaxations of the phases in our DFT code (96 atoms): 253 s on 8 vCPUs (Intel Xeon).", "PBEsol single points in our DFT code, with a search for lower electronic states (96 atoms): 1,502 s on 8 vCPUs (Intel Xeon).", "the phases, bands and saddle relaxed again in LDA, in our DFT code, with steps from PET-MAD (96 atoms): 2,582 s on 8 vCPUs (Intel Xeon).", "tighter LDA relaxations of the phases in our DFT code (96 atoms): 205 s on 8 vCPUs (Intel Xeon).", "LDA single points in our DFT code, with a search for lower electronic states (96 atoms): 478 s on 8 vCPUs (Intel Xeon).", "HSE06 single points in our DFT code, with a search for lower electronic states (96 atoms): 4,821 s on 16 vCPUs (Intel Xeon).", "r²SCAN+rVV10 single points in our DFT code, with a search for lower electronic states, 2 runs (96 atoms): 278 to 306 s each on 8 vCPUs (Intel Xeon)."]}